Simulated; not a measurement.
{"formula": "Ti12CoIn3", "space_group": "P4/mmm", "property": "Bader charges", "method": {"name": "r²SCAN, with Bader's analysis of the density", "program": "our DFT code", "known_error": "In our tests on over 100 crystals, our DFT code's and VASP's mean charges of an element differed by 0.01 e in the median, and by about 0.3 e at most, in perchlorates, where our DFT code's match a calculation with all the electrons."}, "notes": ["Sites are numbered by element in the order of the structure's list, and are given only where an element's atoms differ by 0.05 e or more.", "A Bader charge is not an oxidation state: in a salt it's usually smaller, and in an alloy it also counts how the atoms share the space.", "Our own script averages the atoms' charges, and gives any maximum of the density on a bond between two like atoms of a non-metal or metalloid to those atoms.", "Electrons between the atoms, as in an electride, count as an atom's unless the density has a maximum there.", "The remaining notes are on the crystal's structure and ground state.", "r²SCAN puts the magnetic metals Cr, Fe and Co too low in energy beside many of their compounds, so one that has been made can seem unstable, most of all where that element is among its competing phases.", "r²SCAN can give a metal moments that are too large, or that the real one lacks, and can choose the wrong order."], "structure": {"cell": {"a": 4.328, "c": 15.274}, "sites": [["Ti", "1a", 0, 0, 0], ["Ti", "1b", 0, 0, 0.5], ["Ti", "2g", 0, 0, 0.2337], ["Ti", "4i", 0, 0.5, 0.1058], ["Ti", "4i", 0, 0.5, 0.3673], ["Co", "1c", 0.5, 0.5, 0], ["In", "1d", 0.5, 0.5, 0.5], ["In", "2h", 0.5, 0.5, 0.2367]], "relaxed_in": "r²SCAN", "starting_structure": "a calculated one from the Alexandria database"}, "values": {"mean_charges_e": {"Ti": 0.58, "Co": -1.9, "In": -1.69}, "charges_of_unlike_sites_e": {"Ti1": 0.27, "Ti2": 0.5, "Ti3": 0.57, "Ti4": 0.67, "Ti5": 0.6}, "mean_basin_volumes_Å3": {"Ti": 15.0, "Co": 21.5, "In": 28.4}}, "ground_state": {"method": "r²SCAN", "program": "our DFT code", "energy_above_hull_meV_per_atom": 52, "magnetic_order": "ferrimagnetic"}, "run_times": {"this_property": ["Our DFT code, r²SCAN single point with Bader charges (16 atoms, 324 k-points, spin-polarised): 37 s on 16 vCPUs (AMD EPYC)."]}}